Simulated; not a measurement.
{"formula": "CaMg5Pt2", "space_group": "Immm", "property": "relaxed structure and formation energy", "method": {"name": "r²SCAN", "program": "our DFT code", "known_error": "On alloys and other crystals with few anions or none in our tests, it missed measured formation enthalpies by 0.05 eV per atom and volumes by 1.5% on average. Its competing phases and elements may have used any of our builds. Put on one zero, their energies agreed within 0.13 meV per atom in nine of ten, but about one magnetic run in fifty ended in another state."}, "notes": ["A learned potential took the relaxation's first steps, and DFT finished it. No distortion of lower symmetry was looked for, except any that an order of spins or orbitals brings, so the crystal may be unstable against one.", "The values with spin–orbit coupling rest on a further run, with no atom moved. All the others leave it out. In our tests on six compounds, our DFT code and VASP differed by 0.01 eV per atom on average in the coupling's effect on the formation energy.", "The hull is built from a list of measured and predicted phases of these elements, in the same method. Most of those were relaxed by a learned potential and then loosely by DFT, which in a few left the potential's cell as it was.", "In our tests the cohesive energies of 22 transition metals missed by 0.4 eV per atom on average, and a compound carries its elements' errors in proportion.", "The states at the Fermi level are averaged over about 0.1 eV.", "A label such as Mg1 counts that element's sites, in the structure's order.", "The formation energy is relative to fcc Ca, hcp Mg and fcc Pt.", "Our list of phases has no other structure of this formula, so none was compared."], "values": {"formation_energy_eV_per_atom": -0.605, "energy_above_hull_meV_per_atom": 46, "cohesive_energy_eV_per_atom": 3.35, "band_gap_eV": 0.0, "states_at_fermi_level_per_eV_per_atom": 0.47, "unenhanced_sommerfeld_coefficient_mJ_per_K2_per_mol_of_atoms": 1.12, "density_g_per_cm3": 5.3, "volume_Å3_per_atom": 21.61, "magnetic_order": "none", "formation_energy_with_spin_orbit_eV_per_atom": -0.586, "band_gap_with_spin_orbit_eV": 0.0, "states_at_fermi_level_with_spin_orbit_per_eV_per_atom": 0.47, "dimensions_of_bonding": 3, "is_polar": false, "nearest_neighbours_Å": {"Mg–Pt": 2.59, "Ca–Pt": 3.19}, "neighbours": {"Ca": "4 Pt at 3.19 Å and 12 Mg (4 at 3.61 and 8 at 3.75 Å)", "Mg1": "2 Pt at 2.59 Å (180° apart) and 8 Mg at 3.09 Å", "Mg2": "3 Pt (1 at 2.69 and 2 at 2.76 Å), 6 Mg at 2.89 to 3.35 Å and 3 Ca (1 at 3.61 and 2 at 3.75 Å)", "Pt": "7 Mg (1 at 2.59, 2 at 2.69 and 4 at 2.76 Å) and 2 Ca at 3.19 Å"}, "lowest_mixture_of_other_formulas": [{"formula": "Mg3Pt", "space_group": "P6_3cm", "share_of_atoms": 0.5, "formation_energy_eV_per_atom": -0.62, "structure_is_from": "the Materials Project"}, {"formula": "CaMg2Pt", "space_group": "Pnma", "share_of_atoms": 0.5, "formation_energy_eV_per_atom": -0.683, "structure_is_by_analogy": true}], "energy_above_that_mixture_meV_per_atom": 46}, "structure": {"cell": {"a": 4.263, "b": 8.166, "c": 9.931}, "sites": [["Ca", "2a", 0, 0, 0], ["Mg", "2d", 0.5, 0, 0.5], ["Mg", "8l", 0, 0.1822, 0.3313], ["Pt", "4j", 0.5, 0, 0.2389]], "relaxed_in": "r²SCAN", "before_relaxation": {"source": "a calculated one from the Alexandria database", "space_group": "Immm", "cell": {"a": 4.245, "b": 8.245, "c": 10.056}, "sites": [["Ca", "2a", 0, 0, 0], ["Mg", "2d", 0.5, 0, 0.5], ["Mg", "8l", 0, 0.1832, 0.3331], ["Pt", "4j", 0.5, 0, 0.2392]]}}, "notes_on_the_results": {"notes": ["No moments survive from a start with parallel spins."]}, "run_times": {"relaxation_and_ground_state": ["The learned potential PET-MAD, first guess at the structure, which DFT may not use (8 atoms): 12 s on 4 vCPUs (AMD EPYC).", "Our DFT code, r²SCAN single point, 4 runs (8 atoms): from 8 s (192 k-points, light settings) to 18 s (540 k-points) on 4 vCPUs (AMD EPYC), summing to 50 s.", "Our DFT code, r²SCAN relaxation (8 atoms, 288 k-points, 5 steps): 7 s on 16 vCPUs (AMD EPYC).", "Our DFT code, r²SCAN single point with band energies (8 atoms, 288 k-points, bands at 210 k-points): 9 s on 16 vCPUs (AMD EPYC).", "Our DFT code, r²SCAN single point with density of states (8 atoms, 135 k-points, 1,080-point k-mesh for the density of states): 10 s on 16 vCPUs (AMD EPYC).", "Our DFT code, r²SCAN+SOC single point with density of states (8 atoms, 135 k-points, 1,080-point k-mesh for the density of states): 23 s on 16 vCPUs (AMD EPYC).", "Together these used 17 vCPU-minutes."]}}